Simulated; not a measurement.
{"formula": "Ba2CuAu3Sn4", "space_group": "P-4m2", "property": "Mössbauer parameters", "of": {"nucleus": "119Sn"}, "method": {"name": "r²SCAN", "program": "dft", "known_error": "In our tests its isomer shifts missed 27 measured ones by 0.12 mm/s on average, and its splittings were typically a quarter off, and too large for tin(II)."}, "notes": ["The parameters are for atoms at rest. Velocities are for the γ ray of 23.87 keV. The splitting has the sign of eQVzz, for the excited level's tabulated quadrupole moment Q of −132 mb (Stone, IAEA, INDC(NDS)-0833, 2021). A site's number counts its element's sites in the structure's order.", "The isomer shift is against CaSnO₃ or SnO₂, from the density at the nucleus by a straight line that is fitted to the measured shifts of 27 sites. How well it ranks similar crystals hasn't been tested.", "Spin–orbit coupling is left out, which can move the gradients at and beside Au and Sn. In our tests it moved some heavy elements' by next to nothing, and Bi's in Bi₂Se₃ by over half.", "Where the asymmetry is near 1, the signs and Vzz's axis say little."], "structure": {"cell": {"a": 4.772, "c": 11.287}, "sites": [["Ba", "2g", 0, 0.5, 0.2407], ["Cu", "1a", 0, 0, 0], ["Au", "1b", 0.5, 0.5, 0], ["Au", "2g", 0, 0.5, 0.6354], ["Sn", "1c", 0.5, 0.5, 0.5], ["Sn", "1d", 0, 0, 0.5], ["Sn", "2g", 0, 0.5, 0.8811]], "relaxed_in": "r²SCAN", "starting_structure": "a calculated one from the Alexandria database"}, "values": {"sites": {"Sn1": {"isomer_shift_mm_per_s": 2.23, "quadrupole_splitting_mm_per_s": 1.03, "Vzz_1e21_V_per_m2": -12.5, "asymmetry": 0, "Vzz_axis": "along c"}, "Sn2": {"isomer_shift_mm_per_s": 2.23, "quadrupole_splitting_mm_per_s": 1.08, "Vzz_1e21_V_per_m2": -13.1, "asymmetry": 0, "Vzz_axis": "along c"}, "Sn3": {"isomer_shift_mm_per_s": 1.91, "quadrupole_splitting_mm_per_s": 0.42, "Vzz_1e21_V_per_m2": 4.41, "asymmetry": 0.97}}, "mean_isomer_shift_mm_per_s": 2.07}, "ground_state": {"method": "r²SCAN", "program": "dft", "energy_above_hull_meV_per_atom": 23, "magnetic_order": "none"}, "notes_on_the_results": {"notes": ["At Sn3 the asymmetry is so near 1 that the quadrupole splitting and Vzz have no sign.", "By Löwdin's projections, Sn1's valence shell holds 1.55 s and 2.75 p electrons, of which the p orbital along the axis of Vzz holds 1.04 electrons, and the two across it 0.85 each on average; Sn2's valence shell holds 1.55 s and 2.75 p electrons, of which the p orbital along the axis of Vzz holds 1.05 electrons, and the two across it 0.85 each on average; Sn3's valence shell holds 1.49 s and 3.07 p electrons, of which the p orbital along the axis of Vzz holds 0.99 electrons, and the two across it 1.04 each on average. These counts move charge from anions to cations, so they compare only between sites with like neighbours, and to about 0.03 electron. In our tests an imbalance of under 0.2 electron followed the gradient poorly. In a few test crystals an s electron was worth about +3.6 mm/s of shift, and a p electron −0.4."]}, "run_times": {"this_property": ["r²SCAN single point with electric field gradients, 2 runs (10 atoms): 17 s (726 k-points) and 35 s (1,440 k-points) on 16 vCPUs (AMD EPYC).", "r²SCAN single point (10 atoms, 384 k-points): 61 s on 4 vCPUs (AMD EPYC).", "Together these used 18 vCPU-minutes."]}}